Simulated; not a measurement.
{"formula": "Ce3Pr5N8", "space_group": "R-3m", "property": "magnetic ground state among collinear orders", "method": {"name": "r²SCAN", "program": "our DFT code", "known_error": "On compounds of Ce, Yb and the actinides in our tests, it told rightly whether a magnet has a net moment or is an antiferromagnet in 29 of 41, and gave moments to 30 of 43 that have no magnetic order. Its competing phases and elements may have used any of our builds. Put on one zero, their energies agreed within 0.13 meV per atom in nine of ten, but about one magnetic run in fifty ended in another state."}, "notes": ["The moments are spins alone, and a site's is that within a sphere whose radius is about 0.4 of its atom's shortest bond.", "Pr is calculated as trivalent, with its 4f electrons held in the core, so their moment and levels are left out. Its PAW file is pslibrary's, regenerated with an added f projector that was set by agreement with VASP.", "r²SCAN leaves the 4f electron of trivalent Ce at the Fermi level, which can make an insulator a metal. A partly filled 4f shell has several states in r²SCAN, and a calculation can end in one that is up to 0.1 eV per atom above the lowest.", "r²SCAN can give a metal moments that are too large, or that the real one lacks, and can choose the wrong order.", "The moment on Ce is the spin alone, without the orbital moment, which opposes the spin and is usually larger."], "caution": "Some of these results are doubtful; see the notes after them.", "structure": {"cell": {"a": 7.284, "c": 17.859}, "sites": [["Ce", "9d", 0.5, 0, 0.5], ["Pr", "3a", 0, 0, 0], ["Pr", "3b", 0, 0, 0.5], ["Pr", "9e", 0.5, 0, 0], ["N", "6c", 0, 0, 0.2454], ["N", "18h", 0.1629, 0.8371, 0.0871]], "relaxed_in": "r²SCAN", "starting_structure": "a calculated one from the Alexandria database"}, "values": {"magnetic_order_without_the_4f_moments_of_Pr": "antiferromagnetic", "kind_of_order_is_decided_in_this_method": false, "net_moment_without_the_4f_moments_of_Pr_μB_per_formula_unit": 0.0, "site_moments_without_the_4f_moments_of_Pr_μB": {"Ce": [0.45, -0.45]}, "list_of_orders": [{"order": "parallel spins", "energy_meV_per_magnetic_atom": 0}, {"order": "the ground state's order (spins opposed in none of the Ce–Ce pairs at 3.64 Å and half at 6.31 Å)", "energy_meV_per_magnetic_atom": 0.4}, {"order": "spins opposed in 1/3 of the Ce–Ce pairs at 3.64 Å and half at 6.31 Å", "energy_meV_per_magnetic_atom": 7.6}, {"order": "spins opposed in 1/3 of the Ce–Ce pairs at 3.64 Å and 5/12 at 6.31 Å", "energy_meV_per_magnetic_atom": 9.1}]}, "ground_state": {"method": "r²SCAN", "program": "our DFT code", "energy_above_hull_meV_per_atom": 4}, "notes_on_the_results": {"notes": ["By their coarse meshes of k-points, the list's energies can be several meV off.", "The magnetic order is undecided, since the lowest states are too close to rank with confidence. One of them has a net moment of 1.6 μB per formula unit, and the values are for another. Spins are parallel out to 3.64 Å, and opposed in half of the Ce–Ce pairs at 6.31 Å and in half at 7.29 Å. The spins form alternating (001) layers, 6.0 Å apart.", "This is the lowest state found from nine collinear starts. The list's distances and energies, per Ce, are from rougher runs with fewer k-points, on the structure relaxed from parallel spins. With the full k-points, and relaxed only where that promised a gain, this state lies 1.1 meV per Ce below parallel spins. Relaxing this order promised next to no gain, so its structure is the one to which the parallel start relaxed. The list leaves out further states, from +14.2 up."]}}